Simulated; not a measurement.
{"film": "amorphous In–Ga–Zn oxide (In:Ga:Zn = 2:3:1)", "defect": "one added H", "series": "Added H atoms in amorphous In–Ga–Zn oxide (In:Ga:Zn = 2:3:1), from site to site", "method": "Plane-wave PAW DFT in our DFT code, at the one k-point (¼, ¼, ¼) and at the film's own fixed lattice. r²SCAN found the structures, with the middle of a smooth cutoff at 330 eV in the searches and then at 540 eV. HSE06, DD-PBE0 and HISS are single points at those structures, at 510 eV. DD-PBE0 has 1/ε∞ = 0.282 of exact exchange, by the film's calculated ε∞, and HISS is a double range-separated hybrid. An even number of electrons was relaxed without spin, and then tested for a lower magnetic state in r²SCAN, but in the hybrids only at saddles with a narrow gap. \"HSE06, relaxed\" is no single point, but has each structure converged again in HSE06. At each charge DFT relaxed starting structures about the site, and for a full shell that stayed there a learned potential proposed more. The lowest form at the site was taken, which needn't be the lowest in the cell. Where hops were searched, it then settled, step by step, into any lower minimum that it reaches with its electrons kept, either over less than 0.2 eV or, if that minimum is no hop away, by a way no higher than its lowest hop. Values are for the settled form unless they say otherwise. H was searched throughout one sphere, of radius 3.5 Å about an O, so its forms lie at different places. At +1 it's a hydroxyl. At −1 it was searched as H⁻ on metal, and separately as a hydroxyl beside two electrons that metals trap within 4.2 Å of the H, and a level takes the lower of those in each method unless it says otherwise. That second search mostly began by drawing two metals together as the O between them made way. It had no learned potential, hops or settling, so how fast its form arises is unknown, and charge 0 wasn't started from it. A hop moves an O or H by over 1.5 Å to another site, or changes what an H is bonded to. It keeps any trapped electrons at every minimum and saddle on its way, and in r²SCAN has a barrier back of at least 0.15 eV. Its barrier is r²SCAN's highest saddle over the start, with no zero-point energy or correction for images. Where it has several, those within 0.1 eV of that one were tested too, and some lower ones, as where its prefactor is large. Its rate adds the waiting time over any of them that lengthens the wait by a quarter or more in some method. An untested one may still be the slowest. A rate is along that one way, and counts no time in any minimum but the start. A hop's end may fall further. A single hop may be undone, so these aren't the activation energies of diffusion. Climbing-image nudged elastic bands (NEBs) ran towards the likeliest neighbouring minima. A saddle was sought at each hump, and any that converged was relaxed down both sides, until saddles, or NEBs with no hump, joined the two ends, or a few rounds had run. The lowest hops found are given, with each sort of end in turn. Rates are from harmonic transition-state theory with quantum modes and no thermal expansion, times Skodje and Truhlar's tunnelling factor for a parabolic barrier. A prefactor is one saddle's rate divided by exp(−barrier/kT), so it includes the zero-point energy, which the barrier leaves out. Every method's rate has r²SCAN's prefactor, in which any other mode within 15 cm⁻¹ of zero counts as 15. The modes are the whole cell's, at the lower cutoff. Structures and charges are r²SCAN's. In, Ga and Zn count as bonded to O within 2.65, 2.35 and 2.5 Å, and to H within 2.45, 2.2 and 2.25. A bond to O is broken or made if it passes that by 0.15 Å on both sides. Coordinates are in Å from the O, the vacant site, the H or the middle of two H.", "film's_making": "The film is modelled by 8 cubic, periodic and stoichiometric cells of 174 atoms, with no surface and no hydrogen of their own. A learned potential cooled each from a melt, at 10 K/ps from 1,900 to 700 K, at no pressure. r²SCAN relaxed the cells to zero pressure, though a cube keeps a shear stress of about 1 GPa, and aged them: it put a vacancy (neutral, and +2) or a proton at each O, or a hydride beside each metal atom, relaxed, undid that and relaxed again, and kept any form that was over 0.04 eV lower with no O–O or metal–metal bond. A wider search can still find lower ones. A sputtered or ALD film isn't made so, and its structure may differ.", "known_errors": "At 34 sites r²SCAN's search was repeated with twice the effort and another seed. Of their 50 lowest barriers, 37 stayed within 0.05 eV. The rest moved by a median of 24%, and three several-fold, mostly as the defect began in another form. At the full cutoff and with opposite finite differences, 12 hops' r²SCAN prefactors moved by 0.08 of a decade (root mean square; 20%), but the harmonic approximation itself wasn't tested. Converged again in cells eight times as large, in r²SCAN at the lower cutoff, 61 barriers moved by 0.10 eV (root mean square; 12% of their mean), and most where the defect rearranges the film widely. Nine more had saddles whose filled level lay over r²SCAN's conduction edge or within 0.3 eV of it, and at least four of those ionised. Even with their electrons kept at the defect, the nine fell by 25% on average (17% in HSE06 at those structures), and two by over 75%. At the same structures, 31 r²SCAN barriers differed in VASP by 0.05 eV (root mean square; 6%). Against the RPA at the same structures, 36 barriers of defects with H were on average 12% lower in r²SCAN, and 7 to 8% in HSE06 and DD-PBE0, while HISS's scattered by 12%. For 24 of bare vacancies, the root mean square difference was 5% in HSE06 and DD-PBE0, 10% in r²SCAN and 14% in HISS. ", "lab_check": "We found no measurement of single hops in a film, or of H⁻'s, so only H⁺'s long-range diffusion was tested. For H⁺ in crystalline In₂O₃, HSE06's diffusivity at 450 °C was 6 times the measured one, within our bar of 30 times, but its activation energy was 44% (0.21 eV) too high, which misses our bar of 25%. In amorphous InGaZnO₄, HSE06's diffusivity (a geometric mean of eight cells) was off from four measured ones by a factor of 12 (from the logarithms' root mean square), within the bar of 30, being about 12 times too low at 100 °C and 19 times too high at 400. Its activation energy was 54% (0.44 eV) over the slope through those four, which misses the bar of 25%, and the other methods' were 46 to 68% over. The search was widened after the first comparison, in which HSE06 had a factor of 14 and 61%. The four are from one study, by way of a later paper's figure, of films rich in H whose ratio we took to be 1:1:1, and don't lie on one line: deuterium's slope up to 200 °C is 0.89 eV, and H's from 300 °C is 1.29. In crystalline ZnO, where we set no bar as measured slopes disagree, HSE06's diffusivity at 300 °C was about 85 times two measured ones, which traps may lower. Models of films' anneals and transistors' drift that were built on like calculations have missed their tests against measurements.", "cell": {"atoms": "In24 Ga36 Zn12 O102", "side_Å": 13.13, "film's_density_g/cm³": 5.81}, "site": "cell 6, site 116, an O that was chosen at random, apart from its cell's others", "charges": [{"charge": "+1", "start": {"hydrogen_is": "a hydroxyl", "hydrogen": [{"nearest_O_Å": 0.974, "next_O_Å": 2.02, "between_those_O_Å": 2.78, "nearest_O's_metals": "In at 2.20 Å (6 O), In at 2.22 Å (6 O)", "Bader_charge_e": 0.6}]}, "search": "21 relaxations at neighbouring places, 34 NEBs and 33 saddles", "hops": [{"hop": "the proton moves to another O", "saddles_on_the_way": 2, "H_moves_Å": [2.26], "film's_change": {"furthest_move": "Ga by 1.24 Å", "move_over_0.5_Å": "1 Ga and 1 O", "bonds_broken": "1 In–O and 1 Ga–O", "bonds_made": "1 Ga–O"}, "saddle": {"its_unstable_mode_moves_most": "H", "hydrogen": [{"nearest_O_Å": 1.215, "next_O_Å": 1.29, "between_those_O_Å": 2.44, "nearest_O's_metals": "Ga at 1.86 Å (4 O), In at 2.38 Å (6 O), In at 2.56 Å (6 O)", "Bader_charge_e": 0.61}], "atoms_within_3.5_Å_of_the_moving_H_xyz": "H 0.00 0.00 0.00; O 0.89 -0.03 0.83; O -0.98 -0.50 -0.67; In -0.60 -1.86 1.12; O 1.30 -0.03 -1.92; Zn -0.59 0.08 -2.49; Ga 1.37 1.56 1.67; Ga 1.56 -1.74 -1.31; O -1.71 -0.62 2.34; Zn -2.93 -0.11 -0.79; O 0.66 -2.97 -0.15; O -3.04 1.20 0.58; O -0.02 2.24 2.62", "imaginary_wavenumber_cm⁻¹": 1193}, "end": {"hydrogen_is": "a hydroxyl", "hydrogen": [{"nearest_O_Å": 0.973, "next_O_Å": 2.14, "between_those_O_Å": 2.69, "nearest_O's_metals": "Zn at 1.98 Å (4 O), Zn at 2.08 Å (4 O), In at 2.37 Å (6 O)", "Bader_charge_e": 0.59}]}, "end_over_the_start_eV": {"r²SCAN": 0.33, "HSE06": 0.26, "DD-PBE0": 0.27, "HISS": 0.27, "HSE06, relaxed": 0.27}, "barrier_eV": {"r²SCAN": 1.15, "HSE06": 1.11, "DD-PBE0": 1.15, "HISS": 1.22, "HSE06, relaxed": 1.12}, "barrier's_range_across_methods": {"eV": 0.1, "percent_of_their_mean": 9}, "zero-point_change_eV": -0.15, "rates": {"100 °C": {"prefactor_THz": 5000.0, "log10_of_the_rate_per_second": {"r²SCAN": 0.1, "HSE06": 0.7, "DD-PBE0": 0.2, "HISS": -0.7, "HSE06, relaxed": 0.5}, "range_in_decades": 1.4, "H's_rate_over_D's": 6.7}, "250 °C": {"prefactor_THz": 930.0, "log10_of_the_rate_per_second": {"r²SCAN": 3.9, "HSE06": 4.2, "DD-PBE0": 3.9, "HISS": 3.3, "HSE06, relaxed": 4.2}, "range_in_decades": 1.0, "H's_rate_over_D's": 3.5}, "400 °C": {"prefactor_THz": 430.0, "log10_of_the_rate_per_second": {"r²SCAN": 6.0, "HSE06": 6.3, "DD-PBE0": 6.0, "HISS": 5.5, "HSE06, relaxed": 6.2}, "range_in_decades": 0.8, "H's_rate_over_D's": 2.6}}}, {"hop": "the proton moves to another O", "saddles_on_the_way": 4, "H_moves_Å": [3.19], "film's_change": {"furthest_move": "Ga by 2.42 Å", "move_over_0.5_Å": "1 Ga and 2 O", "bonds_broken": "2 Ga–O", "bonds_made": "2 Ga–O"}, "saddle": {"its_unstable_mode_moves_most": "H", "hydrogen": [{"nearest_O_Å": 1.102, "next_O_Å": 1.39, "between_those_O_Å": 2.43, "nearest_O's_metals": "Ga at 1.83 Å (4 O), In at 2.22 Å (6 O), In at 2.37 Å (5 O)", "Bader_charge_e": 0.61}], "atoms_within_3.5_Å_of_the_moving_H_xyz": "H 0.00 0.00 0.00; O 0.79 -0.08 0.77; O -0.59 -0.30 -1.22; In 1.63 -1.22 -0.94; Ga 0.03 -0.50 2.38; Ga -0.86 1.51 -1.73; O -1.87 1.84 -0.14; Ga -2.61 0.41 0.75; O 0.77 2.39 -1.43; O -1.81 -0.37 2.22; O 2.44 0.27 -2.20; In 2.86 0.86 1.43; In -2.28 -2.08 -1.42; O 1.52 2.40 1.91; O 1.38 -3.16 0.10; O 3.29 -1.02 0.43", "imaginary_wavenumber_cm⁻¹": 359}, "end": {"hydrogen_is": "a hydroxyl", "hydrogen": [{"nearest_O_Å": 0.979, "next_O_Å": 2.11, "between_those_O_Å": 2.58, "nearest_O's_metals": "Ga at 1.87 Å (4 O), In at 2.25 Å (6 O), In at 2.33 Å (5 O)", "Bader_charge_e": 0.63}]}, "end_over_the_start_eV": {"r²SCAN": 1.15, "HSE06": 1.25, "DD-PBE0": 1.33, "HISS": 1.53, "HSE06, relaxed": 1.26}, "barrier_eV": {"r²SCAN": 1.44, "HSE06": 1.52, "DD-PBE0": 1.61, "HISS": 1.82, "HSE06, relaxed": 1.51}, "barrier's_range_across_methods": {"eV": 0.38, "percent_of_their_mean": 24}, "zero-point_change_eV": -0.17, "other_saddles_that_slow_it": [{"over_r²SCAN's_highest_eV": {"r²SCAN": -0.05, "HSE06": -0.16, "DD-PBE0": -0.19, "HISS": -0.27}, "imaginary_wavenumber_cm⁻¹": 495, "zero-point_change_eV": -0.06, "prefactor_THz": {"100 °C": 37.0, "250 °C": 28.0, "400 °C": 25.0}}], "rates": {"100 °C": {"prefactor_THz": 1000.0, "log10_of_the_rate_per_second": {"r²SCAN": -5.2, "HSE06": -5.5, "DD-PBE0": -6.7, "HISS": -9.5, "HSE06, relaxed": -5.5}, "range_in_decades": 4.3, "H's_rate_over_D's": 1.7}, "250 °C": {"prefactor_THz": 320.0, "log10_of_the_rate_per_second": {"r²SCAN": 0.0, "HSE06": -0.2, "DD-PBE0": -1.0, "HISS": -3.0, "HSE06, relaxed": -0.2}, "range_in_decades": 3.0, "H's_rate_over_D's": 1.6}, "400 °C": {"prefactor_THz": 170.0, "log10_of_the_rate_per_second": {"r²SCAN": 2.9, "HSE06": 2.7, "DD-PBE0": 2.1, "HISS": 0.6, "HSE06, relaxed": 2.7}, "range_in_decades": 2.3, "H's_rate_over_D's": 1.5}}, "notes": ["Its rates, and H's over D's (in r²SCAN), count the other saddle given too, while the barrier and the prefactor beside them are those of r²SCAN's highest alone. A height over it is from single points at both saddles, as the search left them, with spin tested only at a narrow gap. Relaxed HSE06 takes HSE06's."]}, {"hop": "the proton moves to another O", "saddles_on_the_way": 2, "H_moves_Å": [2.31], "film's_change": {"furthest_move": "Ga by 1.13 Å", "move_over_0.5_Å": "1 Ga", "bonds_broken": "2 Ga–O", "bonds_made": "1 In–O and 2 Ga–O"}, "saddle": {"its_unstable_mode_moves_most": "H", "hydrogen": [{"nearest_O_Å": 1.164, "next_O_Å": 1.34, "between_those_O_Å": 2.42, "nearest_O's_metals": "Ga at 1.86 Å (4 O), In at 2.14 Å (6 O), In at 2.39 Å (6 O)", "Bader_charge_e": 0.61}], "atoms_within_3.5_Å_of_the_moving_H_xyz": "H 0.00 0.00 0.00; O 1.14 0.18 -0.12; O -1.05 -0.48 0.69; In 0.64 -1.56 1.44; Ga -1.13 0.90 1.90; Ga 1.58 1.84 0.61; O -0.09 2.23 1.22; O -1.55 -0.72 -1.91; O 0.72 -2.53 -0.48; Ga -0.98 -2.34 -1.26; In 2.39 -1.03 -1.37; O -0.14 -0.21 3.13; Ga -0.45 -0.22 -3.25", "imaginary_wavenumber_cm⁻¹": 938}, "end": {"hydrogen_is": "a hydroxyl", "hydrogen": [{"nearest_O_Å": 0.977, "next_O_Å": 2.31, "between_those_O_Å": 3.2, "nearest_O's_metals": "Ga at 1.91 Å (4 O), In at 2.22 Å (6 O), In at 2.40 Å (6 O)", "Bader_charge_e": 0.61}]}, "end_over_the_start_eV": {"r²SCAN": 0.85, "HSE06": 0.79, "DD-PBE0": 0.79, "HISS": 0.74, "HSE06, relaxed": 0.78}, "barrier_eV": {"r²SCAN": 1.49, "HSE06": 1.41, "DD-PBE0": 1.42, "HISS": 1.4, "HSE06, relaxed": 1.41}, "barrier's_range_across_methods": {"eV": 0.1, "percent_of_their_mean": 7}, "zero-point_change_eV": -0.07, "rates": {"100 °C": {"prefactor_THz": 130.0, "log10_of_the_rate_per_second": {"r²SCAN": -6.1, "HSE06": -5.0, "DD-PBE0": -5.1, "HISS": -4.8, "HSE06, relaxed": -5.0}, "range_in_decades": 1.3, "H's_rate_over_D's": 4.4}, "250 °C": {"prefactor_THz": 47.0, "log10_of_the_rate_per_second": {"r²SCAN": -0.7, "HSE06": 0.0, "DD-PBE0": 0.0, "HISS": 0.2, "HSE06, relaxed": 0.1}, "range_in_decades": 0.9, "H's_rate_over_D's": 2.9}, "400 °C": {"prefactor_THz": 28.0, "log10_of_the_rate_per_second": {"r²SCAN": 2.3, "HSE06": 2.9, "DD-PBE0": 2.8, "HISS": 3.0, "HSE06, relaxed": 2.9}, "range_in_decades": 0.7, "H's_rate_over_D's": 2.3}}}]}, {"charge": "−1", "start": {"hydrogen_is": "H on metal", "hydrogen": [{"nearest_O_Å": 2.672, "its_metals": "In at 1.74 Å (4 O)", "Bader_charge_e": -0.36}]}, "search": "41 relaxations at neighbouring places, 24 NEBs and 25 saddles", "ionising": "It can give electrons to the conduction band, as it becomes a hydroxyl. In r²SCAN the lowest such way found has its top 1.74 eV over the start. That is only an upper bound, and has no rate, since the band lies well over its true edge at this k-point.", "hops": [{"hop": "H moves among the metals", "saddles_on_the_way": 4, "H_moves_Å": [4.12], "film's_change": {"furthest_move": "O by 1.83 Å", "move_over_0.5_Å": "1 O, 2 Zn, 1 Ga and 1 In", "bonds_broken": "3 Ga–O and 2 Zn–O", "bonds_made": "1 In–O, 2 Ga–O and 2 Zn–O"}, "saddle": {"its_unstable_mode_moves_most": "H", "hydrogen": [{"nearest_O_Å": 2.07, "its_metals": "In at 1.69 Å (3 O)", "Bader_charge_e": -0.26}], "atoms_within_3.5_Å_of_the_moving_H_xyz": "H 0.00 0.00 0.00; In -1.32 0.33 -1.00; O 0.29 1.05 1.76; Zn 2.10 0.67 1.28; O -0.62 -1.30 -2.23; O 2.56 -1.19 1.15; O -1.97 2.40 -0.75; O 0.06 -1.83 2.70; Zn -0.30 0.09 3.26; O 0.72 3.28 -0.10; Ga 1.49 -2.51 1.80; O 2.32 1.15 -2.31; Ga 0.44 2.84 1.95", "imaginary_wavenumber_cm⁻¹": 224}, "end": {"hydrogen_is": "H on metal", "hydrogen": [{"nearest_O_Å": 2.607, "its_metals": "Ga at 1.64 Å (3 O), In at 1.90 Å (4 O)", "Bader_charge_e": -0.46}]}, "end_over_the_start_eV": {"r²SCAN": 0.39, "HSE06": 0.53, "DD-PBE0": 0.58, "HISS": 0.74, "HSE06, relaxed": 0.52}, "barrier_eV": {"r²SCAN": 1.14, "HSE06": 1.32, "DD-PBE0": 1.36, "HISS": 1.56, "HSE06, relaxed": 1.32}, "barrier's_range_across_methods": {"eV": 0.42, "percent_of_their_mean": 31}, "zero-point_change_eV": -0.05, "rates": {"100 °C": {"prefactor_THz": 28.0, "log10_of_the_rate_per_second": {"r²SCAN": -1.9, "HSE06": -4.4, "DD-PBE0": -4.9, "HISS": -7.6, "HSE06, relaxed": -4.4}, "range_in_decades": 5.7, "H's_rate_over_D's": 1.3}, "250 °C": {"prefactor_THz": 23.0, "log10_of_the_rate_per_second": {"r²SCAN": 2.4, "HSE06": 0.7, "DD-PBE0": 0.3, "HISS": -1.6, "HSE06, relaxed": 0.7}, "range_in_decades": 4.0, "H's_rate_over_D's": 1.3}, "400 °C": {"prefactor_THz": 22.0, "log10_of_the_rate_per_second": {"r²SCAN": 4.8, "HSE06": 3.5, "DD-PBE0": 3.2, "HISS": 1.7, "HSE06, relaxed": 3.5}, "range_in_decades": 3.1, "H's_rate_over_D's": 1.3}}}, {"hop": "from H on metal to a hydroxyl", "saddles_on_the_way": 1, "H_moves_Å": [3.01], "film's_change": {"furthest_move": "O by 1.94 Å", "move_over_0.5_Å": "2 O, 1 In, 1 Zn and 1 Ga", "bonds_broken": "2 In–O, 1 Ga–O and 1 Zn–O", "bonds_made": "1 Ga–O and 1 Zn–O"}, "saddle": {"its_unstable_mode_moves_most": "H", "hydrogen": [{"nearest_O_Å": 1.51, "its_metals": "In at 1.83 Å (4 O)", "Bader_charge_e": 0.03}], "atoms_within_3.5_Å_of_the_moving_H_xyz": "H 0.00 0.00 0.00; O 0.80 0.67 -1.09; In -0.88 1.60 -0.02; O 0.89 2.08 1.68; O -2.40 0.89 -1.34; O -2.34 -1.90 0.60; O 0.81 -0.80 2.86; Ga 1.52 0.73 -2.72; Zn -3.11 -0.66 -0.59; Ga 2.20 -1.50 1.91; Zn 2.74 1.67 1.24; O 3.26 -0.18 1.24", "imaginary_wavenumber_cm⁻¹": 1342}, "end": {"hydrogen_is": "a hydroxyl", "hydrogen": [{"nearest_O_Å": 0.99, "next_O_Å": 1.84, "between_those_O_Å": 2.83, "nearest_O's_metals": "Ga at 1.84 Å (4 O), Zn at 2.17 Å (4 O)", "Bader_charge_e": 0.62}], "trapped_electrons": {"of_the_highest_filled_level": "In with 2 O has 49% (and gains 1.05 e)"}}, "end_over_the_start_eV": {"r²SCAN": -0.26, "HSE06": -0.34, "DD-PBE0": -0.26, "HISS": -0.05, "HSE06, relaxed": -0.35}, "barrier_eV": {"r²SCAN": 2.17, "HSE06": 2.37, "DD-PBE0": 2.48, "HISS": 2.8, "HSE06, relaxed": 2.35}, "barrier's_range_across_methods": {"eV": 0.63, "percent_of_their_mean": 26}, "zero-point_change_eV": -0.1, "rates": {"100 °C": {"prefactor_THz": 3300.0, "log10_of_the_rate_per_second": {"DD-PBE0": -17.9, "HISS": -22.2, "HSE06, relaxed": -16.2}, "range_in_decades": 6.1, "H's_rate_over_D's": 4.4}, "250 °C": {"prefactor_THz": 850.0, "log10_of_the_rate_per_second": {"DD-PBE0": -8.9, "HISS": -12.0, "HSE06, relaxed": -7.7}, "range_in_decades": 4.3, "H's_rate_over_D's": 2.2}, "400 °C": {"prefactor_THz": 530.0, "log10_of_the_rate_per_second": {"DD-PBE0": -3.8, "HISS": -6.2, "HSE06, relaxed": -2.9}, "range_in_decades": 3.4, "H's_rate_over_D's": 1.8}}, "notes": ["At the saddle, in r²SCAN and HSE06, the highest filled level lies over the conduction edge or within 0.3 eV of it, so in a larger cell the band may take its electrons."]}]}], "note_on_the_runs": "A run of rough relaxations has up to four, with the time of all and the steps of the longest.", "run_times": ["rough r²SCAN relaxations of a search, in our DFT code, 17 runs (175 atoms): 232 to 2,662 s each on 4 vCPUs (AMD EPYC, Intel Xeon).", "rough r²SCAN bands, with their saddles and descents, in our DFT code, 32 runs (175 atoms): 484 to 4,863 s each on 8 vCPUs (AMD EPYC, Intel Xeon).", "rough r²SCAN bands, with their saddles and descents, in our DFT code, 26 runs (175 atoms): 229 to 6,756 s each on 4 vCPUs (AMD EPYC, Intel Xeon).", "r²SCAN saddle search and single point, in our DFT code, 6 runs (175 atoms): 209 to 464 s each on 8 vCPUs (AMD EPYC, Intel Xeon).", "single points in HSE06, DD-PBE0, HISS, with the search for lower states, in our DFT code, 10 runs (175 atoms): 43 to 164 s each on one H100.", "HSE06 saddle search and single point, in our DFT code, 5 runs (175 atoms): 31 to 38 s each on one H100.", "r²SCAN relaxation and single point, in our DFT code, 5 runs (175 atoms): 169 to 664 s each on 8 vCPUs (AMD EPYC, Intel Xeon).", "HSE06 relaxation and single point, in our DFT code, 5 runs (175 atoms): 25 to 33 s each on one H100.", "the whole cell's rough r²SCAN force constants, by finite differences, in our DFT code, 8 runs (175 atoms): 204 to 285 s each on one H100.", "single points in r²SCAN, HSE06, DD-PBE0, HISS, with the search for lower states, in our DFT code, 2 runs (175 atoms): 48 to 86 s each on one H100."]}